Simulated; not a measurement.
{"fragment": "SiH2Cl2", "formula": "SiH2Cl2", "covered_by": "Pt*, 28 in the cell, or 17.7 a nm²", "face": "PtSi(011)", "about": "Part of a network of reactions for the thermal atomic layer deposition of PtSi on itself. The slab was cut from the crystal at rev-vdW-DF2's lattice (a = 5.657, b = 3.626, c = 5.967 Å), and is 8.2 Å thick, with its lowest 50% of atoms held and Si outermost. In rev-vdW-DF2 it had the lowest surface energy of 37 endings of 9 low-index faces that aren't polar, each in its smallest cell, at chemical potentials midway between those of the film's equilibria with its two neighbouring solids. In rev-vdW-DF2's tests of this slab with Cl, CO and an adatom, a finer k-mesh than the energies' moved an energy of adsorption by up to 0.02 eV (1.4%), and more held layers by 0.11 eV (9.7%), where the percentages are of those energies' mean size.", "method": "Plane-wave PAW DFT in our DFT code. rev-vdW-DF2 made the structures and vibrations, from starts that learned potentials proposed, and r²SCAN+rVV10, optB88-vdW and RPBE are single points on those structures. optB88-vdW is close kin to rev-vdW-DF2, so their agreement shows little. RPBE has no dispersion, so it binds large fragments too weakly, to the slab and to each other. A star marks what is adsorbed. Energies are electronic, with no zero-point energy unless they say so. PET-MAD ran with D3 dispersion. The slab is Pt48Si48, with its lowest 48 atoms held, in a cell of 1.58 nm² by 27.5 Å, with a dipole correction. Its k-mesh is 2×2 shifted for structures and 2×2 shifted for energies, which are extrapolated from a Gaussian smearing of 0.2 eV. Each energy had a search for lower electronic states. rev-vdW-DF2's also tested for a magnet, and the other methods have spin only where it found one. In a bond or a structure the slab's atoms are marked (s) and the layer's (l), and z is from the slab's highest atom under the layer alone. Atoms count as bonded within 1.22 times the sum of their covalent radii plus 0.1 Å, and hollows of different stacking aren't told apart. Wavenumbers are with the slab held still, so by the reduced mass the stretch of a bond to one of its atoms is too low, by up to about half where that atom is much the lighter. The layer is held still too, so the stretch of a heavy atom's bond to one of its light atoms can be several times too low. The layer serves as the surface. Its atoms stay near their places in the lowest arrangement found in which all touch the slab, and none of the slab's moves by over about 1.8 Å. Each energy is taken against that layer alone. Whatever the equation names is added to the whole layer. Whether such a layer would form, or last at a process's temperature, isn't tested here.", "the_layer_alone_in_rev-vdW-DF2": {"copies_by_their_bonds": {"Pt to 1 Si": 14, "Pt to 1 Pt and 2 Si": 4, "Pt to 2 Pt and 1 Si": 4, "Pt to 1 Pt and 1 Si": 4, "Pt to 3 Pt and 2 Si": 2}, "contacts_of_bonding_length_between_copies": {"Pt–Pt": 84}, "it_rebuilds_the_face": "It moves atoms of the slab by up to about 1.1 Å."}, "known_errors": ["Against 9 binding energies of H, O and small molecules on Ru, Rh and Ir, derived from measurements, the mean absolute error was 0.33 eV (29% of the mean size) in rev-vdW-DF2, 0.49 (43%) in r²SCAN+rVV10, 0.33 (29%) in optB88-vdW and 0.29 (25%) in RPBE. In rev-vdW-DF2, all of them were too strong. RPBE's error is mostly that of NH₃ and two alkanes, which it binds too weakly or not at all. In rev-vdW-DF2, 7 differences between them of over 0.2 eV (0.61 on average) were 25% off, and 100% had the right sign. So rev-vdW-DF2 missed our pass mark (0.2 eV and 25%, with differences under 50% off and 85% right in sign). Trends between faces are barely tested. No measured case had a halogen, a precursor or a large ligand, or was on Mo or a compound.", "That check is of clean faces. Among spectators only two values were checked, water's binding among O on Ru and CO's barrier to burning among O on Rh (with 0.44 of a layer, against the measured 0.5), and the mean absolute error was 0.18 eV (20% of the mean size) in rev-vdW-DF2, 0.33 (37%) in r²SCAN+rVV10, 0.18 (21%) in optB88-vdW and 0.27 (30%) in RPBE. These are too few for a pass.", "A lower arrangement may exist. A fragment that is no step's reactant has seldom had such a start.", "Of 161 random states and tops on covered faces, a search twice as long from another seed found one lower by over 0.1 eV for 29 (18%), by 1.12 eV at most, and only a higher one for 25. It found one for 1 of the 2 that had none.", "In 14 random cases with no spin in the narrower cells, VASP's r²SCAN+rVV10 gave the saddles' heights over their two ends within 0.008 eV of this program's on average (1.0% of their mean size), and 0.04 eV at worst."], "search": "The learned potential PET-MAD relaxed 112 starts, and then 64 changes to the lowest. The starts brought the free molecule down onto the layer, so a lower form may lie behind a barrier. Another learned potential relaxed the lowest again, with more starts. DFT relaxed 5 of the proposed structures.", "reaction": "SiH2Cl2(g) → SiH2Cl2*", "its_energy_eV": {"covered": {"rev-vdW-DF2": -0.64, "r²SCAN+rVV10": -0.83, "optB88-vdW": -0.72, "RPBE": 0.29, "range": "1.12 eV, 181% of their mean size (0.19 eV without RPBE)", "signs": "differ, but only by RPBE's"}, "clean": {"rev-vdW-DF2": -0.36, "r²SCAN+rVV10": -0.4, "optB88-vdW": -0.46, "RPBE": 0.22}}, "rise_from_the_clean_face_eV": {"rev-vdW-DF2": -0.28, "r²SCAN+rVV10": -0.42, "optB88-vdW": -0.26, "RPBE": 0.07, "range": "0.49 eV, 190% of their mean size (0.16 eV without RPBE)", "signs": "differ, but only by RPBE's"}, "in_rev-vdW-DF2": {"bonded": "Cl to 1 Pt", "bonded_on_the_clean_face": "no bond to the slab", "bonds_to_the_slab_Å": {"Cl1–Pt(l)": [2.79]}, "own_bonds_Å": {"Cl1–Si2": 2.08, "Si2–H3": 1.48, "Si2–H4": 1.51, "Si2–Cl5": 2.06}, "bader_charge_e": 0.08, "bader_charges_e": {"Cl1": -0.69, "Si2": 2.69, "H3": -0.62, "H4": -0.59, "Cl5": -0.71}, "work_function_eV": {"the_layer_alone": 5.58, "with_it": 5.12}, "wavenumbers_cm-1": "19 33 44 58 83 122 176 475 521 551 635 782 858 1958 2197", "structure_Å": "Cl1 0.00 0.00 4.95; Si2 -1.71 1.16 4.69; H3 -2.05 1.73 6.01; H4 -1.43 2.17 3.61; Cl5 -3.26 -0.09 4.12; Pt(l) 0.19 -0.33 2.19"}, "notes": ["SiH2Cl2* is bound differently on the clean face (no bond to the slab), so the two faces' values are of unlike states."], "doubts": ["Some of these results are doubtful; see the notes after them."], "notes_on_the_results": {"doubts": ["In rev-vdW-DF2 1 of 5 starts of SiH2Cl2* didn't stay as they were. The lowest of those became SiHCl2* + H*, 0.99 eV below the given state, which may be short-lived.", "On PET-MAD 50 of 112 starts of SiH2Cl2* broke up, so it may split as it lands. Its state is only the lowest that stayed whole."]}, "run_times": ["a search for a fragment's layers with the learned potential PET-MAD (128 atoms): 9,086 s on 16 vCPUs (AMD EPYC).", "anneals by molecular dynamics, and relaxations with a learned potential, and not DFT (124 atoms): 121 s on one shared H100.", "relaxations with a learned potential, and not DFT, 2 runs (124 to 129 atoms): 1 to 21 s each on one shared H100.", "rev-vdW-DF2 relaxation of a slab in our DFT code, 9 runs (124 to 129 atoms): 258 to 1,535 s each on 16 vCPUs (AMD EPYC, Intel Xeon).", "rev-vdW-DF2 single point on a slab in our DFT code, with a search for lower electronic states, 5 runs (124 to 129 atoms): 82 to 1,055 s each on 16 vCPUs (AMD EPYC, Intel Xeon).", "a search for a fragment's poses with the learned potential PET-MAD (129 atoms): 829 s on 16 vCPUs (AMD EPYC).", "r²SCAN+rVV10 single point on a slab in our DFT code, with a search for lower electronic states, 2 runs (124 to 129 atoms): 542 to 641 s each on 16 vCPUs (Intel Xeon).", "optB88-vdW single point on a slab in our DFT code, with a search for lower electronic states, 2 runs (124 to 129 atoms): 93 to 150 s each on 16 vCPUs (Intel Xeon).", "RPBE single point on a slab in our DFT code, with a search for lower electronic states, 2 runs (124 to 129 atoms): 66 to 107 s each on 16 vCPUs (Intel Xeon).", "rev-vdW-DF2 force constants of an adsorbate by finite differences in our DFT code (129 atoms): 1,157 s on 16 vCPUs (AMD EPYC)."]}